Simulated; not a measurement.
{"formula": "Li3YBi2", "space_group": "P-3m1", "property": "Seebeck coefficient against doping and temperature", "of": {"carriers": "holes"}, "method": {"name": "Boltzmann equation at a constant relaxation time, on HSE06's bands with spin–orbit coupling, as our own script fitted them to its levels and r²SCAN's", "program": "The DFT code and BoltzTraP2 26.3.1", "known_error": "In our tests on five undoped semimetals at 300 K, it had the wrong sign in two, and missed the measured coefficients by 8 to 79 μV/K, while it gave another, Fe₂VAl, a false gap of about 1 eV. In later tests with the DFT code on ScAs and WSi₂, whose bands overlap by over 1 eV, it had the right signs, and missed their small coefficients by up to 7 μV/K. Our only test on a doped crystal whose bands overlap by over 0.1 eV in r²SCAN was Cu₃SbSe₄, which is really a semiconductor, and there it missed measured coefficients by up to 370 μV/K."}, "notes": ["BoltzTraP2 interpolated the bands from 676 k-points that symmetry leaves distinct, and misses further points near the edges by about 1 meV.", "Each mass is that of one parabolic band with as many holes and the same conductivity or Seebeck coefficient. Those are of the holes alone, and count the undoped crystal's own among them.", "The values without an axis are for grains of all orientations side by side.", "While one sign of carrier conducts, the coefficient depends on how the relaxation time changes with energy, and not on its length. The second set of values has scattering in proportion to the density of states, which in doped crystals missed measurements by more, nearly always falling short, and sometimes had the wrong sign. Among undoped semimetals it had the measured sign in CoSi, NbP, NbAs, TaAs and ScAs, but on r²SCAN's bands not in Fe₂VAl.", "Doping only moves the Fermi level in the static crystal's bands, which is crude at 10²¹ per cm³. Phonon drag and polarons are left out, and whether the crystal can be so doped or so heated isn't calculated."], "caution": "Some of these results are doubtful; see the notes after them.", "values": {"net_doping_per_cm3": [1e+18, 1e+19, 1e+20, 1e+21], "seebeck_coefficient_microvolt_per_K": {"300 K": [-18, -17, -3, 14], "600 K": [-24, -22, 0, 27], "900 K": [-23, -21, 1, 40]}, "seebeck_coefficient_with_scattering_by_density_of_states_microvolt_per_K": {"300 K": [43, 45, 61, 2], "600 K": [70, 70, 64, 3], "900 K": [68, 68, 61, 3]}, "seebeck_coefficient_by_axis_microvolt_per_K": {"a": {"300 K": [-31, -29, -10, 15], "600 K": [-45, -43, -13, 29], "900 K": [-50, -47, -18, 43]}, "c": {"300 K": [1, 2, 7, 11], "600 K": [14, 14, 20, 22], "900 K": [29, 30, 34, 33]}}, "conductivity_over_relaxation_time_1e18_per_ohm_m_s": {"300 K": [25, 25, 23, 83], "600 K": [28, 28, 27, 82], "900 K": [32, 32, 32, 81]}, "conductivity_over_relaxation_time_by_axis_1e18_per_ohm_m_s": {"a": {"300 K": [23, 23, 20, 85], "600 K": [27, 26, 25, 84], "900 K": [32, 32, 31, 83]}, "c": {"300 K": [29, 29, 29, 78], "600 K": [30, 30, 32, 78], "900 K": [32, 33, 34, 77]}}, "undoped_seebeck_coefficient_microvolt_per_K": {"300 K": -18, "600 K": -24, "900 K": -24}, "undoped_seebeck_coefficient_with_scattering_by_density_of_states_microvolt_per_K": {"300 K": 43, "600 K": 70, "900 K": 68}, "undoped_seebeck_coefficient_by_axis_microvolt_per_K": {"a": {"300 K": -31, "600 K": -46, "900 K": -50}, "c": {"300 K": 1, "600 K": 14, "900 K": 29}}, "undoped_conductivity_over_relaxation_time_1e18_per_ohm_m_s": {"300 K": 25, "600 K": 28, "900 K": 32}, "undoped_conductivity_over_relaxation_time_by_axis_1e18_per_ohm_m_s": {"a": {"300 K": 23, "600 K": 27, "900 K": 32}, "c": {"300 K": 29, "600 K": 30, "900 K": 32}}, "undoped_carriers_of_each_sign_per_cm3": {"300 K": 1.2e+20, "600 K": 1.4e+20, "900 K": 1.8e+20}, "fermi_level_below_the_valence_band_top_eV": {"300 K": [0.41, 0.41, 0.45, 0.97], "600 K": [0.43, 0.43, 0.47, 0.96], "900 K": [0.45, 0.46, 0.5, 0.95]}, "conductivity_mass_in_electron_masses": {"300 K": [0.21, 0.21, 0.22, 0.34], "600 K": [0.22, 0.22, 0.23, 0.34], "900 K": [0.24, 0.24, 0.25, 0.35]}, "seebeck_mass_in_electron_masses": {"300 K": [0.28, 0.28, 0.3, 0.46], "600 K": [0.29, 0.29, 0.31, 0.45], "900 K": [0.31, 0.31, 0.33, 0.45]}, "highest_power_factor_over_relaxation_time_1e10_W_per_m_K2_s": {"300 K": 1.8, "600 K": 6.9, "900 K": 14}, "doping_at_that_power_factor_per_cm3": {"300 K": 7e+20, "600 K": 6e+20, "900 K": 7e+20}, "seebeck_coefficient_at_that_power_factor_microvolt_per_K": {"300 K": 17, "600 K": 34, "900 K": 47}, "overlap_of_these_bands_eV": 0.49}, "structure": {"cell": {"a": 4.633, "c": 7.323}, "sites": [["Li", "1a", 0, 0, 0], ["Li", "2d", "1/3", "2/3", 0.1478], ["Y", "1b", 0, 0, 0.5], ["Bi", "2d", "1/3", "2/3", 0.7472]], "relaxed_in": "r²SCAN", "starting_structure": "a calculated one from the Materials Project"}, "ground_state": {"method": "r²SCAN", "program": "dft", "energy_above_hull_meV_per_atom": 0, "magnetic_order": "none"}, "notes_on_the_results": {"notes": ["The bands are r²SCAN's, corrected by a fit to HSE06's own levels at 48 k-points. Near the edges the fit misses a point that is left out of it by about 4 meV, on average.", "The bands have an overlap of 0.49 eV, against an overlap of 0.51 eV in r²SCAN with spin–orbit coupling. A narrow gap or an overlap can change much with the method, and these results with it.", "Within 0.3 eV of their top, the valence bands have maxima at Γ (one valley) and at Γ (one valley, 0.29 eV lower).", "If the real crystal has a gap, even HSE06 may leave it too narrow or closed, since the structure was relaxed without one, which can move the bonds that set it.", "The undoped crystal's own electrons and holes change the coefficient by 10 μV/K or more up to 10²⁰ per cm³ at 300 K, up to 10²⁰ at 600 K and up to 10²⁰ at 900 K, and the second set's often at heavier doping and lower temperature too. Those values, of which some even have their sign reversed, hang on the overlap, and on giving electrons and holes the same relaxation time.", "The undoped values hang on the overlap, and the coefficient above all on the assumption that electrons and holes have the same relaxation time. At 300, 600 and 900 K the two sets disagree even in its sign, so the bands alone don't settle it.", "The highest power factor is sought among the dopings of 10¹⁷ to 10²¹ per cm³ that give the coefficient the carriers' own sign, and leave the Fermi level within 0.5 eV of the overlap. At 300, 600 and 900 K its coefficient is under 100 μV/K in size, so the carriers' own conduction of heat would leave a poor thermoelectric.", "The remaining notes are on the crystal's structure and ground state.", "The ground state's bands, in r²SCAN, touch or overlap only slightly, and that functional can close a real gap.", "Spin–orbit coupling takes the ground state's density of states at the Fermi level from 0.02 to 0.07 per eV per atom."]}, "run_times": {"this_property": ["r²SCAN+SOC single point with band energies, 9 runs (6 atoms, 450 k-points): from 5 s (bands at 12 k-points) to 24 s (bands at 234 k-points) on 16 vCPUs (AMD EPYC), summing to 1.9 min.", "Gaussian-process model of a hybrid's correction to the bands, 3 runs: 1 to 2 s each on 4 vCPUs (Intel Xeon), summing to 4 s.", "HSE06+SOC single point with band energies, 2 runs (6 atoms, 75 k-points, light settings): 69 s (bands at 20 k-points) and 71 s (bands at 16 k-points) on 16 vCPUs (AMD EPYC).", "BoltzTraP2, band interpolation and Boltzmann transport (6 atoms, 5 bands, 676 irreducible k-points): 35 s on 4 vCPUs (Intel Xeon).", "BoltzTraP2, band interpolation and search for valleys (6 atoms, 5 bands, 676 irreducible k-points): 33 s on 4 vCPUs (Intel Xeon).", "Together these used 73 vCPU-minutes."]}}